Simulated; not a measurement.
{"material": "amorphous Zn₇₉Hf₂₁ oxide", "family": "amorphous oxide semiconductors", "design": {"base": "Zn", "second": "Hf", "second_percent": 21, "third": null, "third_percent": 0, "fourth": null, "fourth_percent": 0}, "nominal_atomic_percent": {"Hf": 9.5, "O": 54.75, "Zn": 35.75}, "method": "The learned potential PET-MAD-S 1.6 cooled 6 melts of about 100 atoms (starting temperature 3900 to 4300 K) at 86 to 95 K/ps, with its pressure corrected to DFT's, to 45% of their starting temperature, and then to 300 K in a few ps. r²SCAN+rVV10 then relaxed each glass's atoms and volume at 0 K. Springs kept the hot anions from pairing. So fast a quench leaves more disorder than a real glass has, and the composition may really crystallise or unmix. VASP then calculated the cells in r²SCAN+rVV10 at one k-point, without spin. A cell counts as relaxed if no force is over 0.15 eV/Å. A learned potential proposes how the ions follow a strain or a field, and directions in which it slides are pinned. That can leave one cell's modulus a fifth too high. The moduli are Voigt's averages, an upper bound. Neighbours are counted within 1.32 times the cation's usual distance to its three nearest anions, and their means are over the cations. The mean bond length averages each kind of bond's median. The formation energy is from the elements' crystals and molecules, whose runs had their own cutoff and k-meshes, with no correction. The electrons' responses are plain r²SCAN's. ε∞ is from our DFT code, by perturbation theory on a 3×3×3 mesh, with the cells as VASP had relaxed them. The ions' part of κ is VASP's, with Born charges from a finite field at one k-point. The spectrum is VASP's, of independent electrons on a 3×3×3 mesh, with the empty bands raised by HSE06's shift. Tauc's line is fitted where α is 30,000 to 200,000 per cm, and no gap is given where it ends well below the cells' lowest transitions. The index is at 633 nm, from our DFT code's ε∞, with that spectrum's dispersion.", "check_against_measurements": {"summary": "Against measurements on dense films and bulk glasses of oxides and oxynitrides, this method's mean error, and its root-mean-square error in a change, were: density 1% low and 5% (45 cases); Young's modulus 18% low and 21% (29 cases); index 1% high and 3% (34 cases); dielectric constant κ 3% low and 37% (76 cases); Tauc gap 13% low and 23% (31 cases, and 1 with no value). Over amorphous materials of all sorts, they were 1% high and 2% for 50 bond lengths, and 1% high and 13% for 53 coordination numbers. No formation energy or thermal conductivity was compared. Those cases had ε∞ from VASP's finite field at one k-point, so the index and κ with our DFT code's ε∞ haven't been compared with measurements.", "properties": {"density": {"bar": "met", "least_change_taken_as_resolved": "12%"}, "Young's modulus": {"bar": "missed, with an error in a change of 21% (23% among films), against a bar of 11% and 64% for predicting no change", "least_change_taken_as_resolved": "26%"}, "refractive index": {"bar": "missed, with an error in a change of 4.1% among films, against a bar of 3.5% and 19% for predicting no change", "least_change_taken_as_resolved": "7%"}, "dielectric constant κ": {"bar": "missed, with an error in a change of 37% (45% among films), against a bar of 15% and 90% for predicting no change", "least_change_taken_as_resolved": "57%"}, "mean bond length": {"bar": "missed, with an error in a change of 2.7% among films, against a bar of 2% and 22% for predicting no change", "least_change_taken_as_resolved": "4%"}, "mean coordination number": {"bar": "missed, with an error in a change of 13% (15% among films), against a bar of 10% and 69% for predicting no change", "least_change_taken_as_resolved": "17%"}}}, "density_g_per_cm3": {"mean": 6.669, "standard_error": 0.053, "cells": 6}, "youngs_modulus_gpa": {"mean": 101.258, "standard_error": 4.906, "cells": 6}, "refractive_index": {"mean": 2.075, "standard_error": 0.009, "cells": 4}, "static_dielectric_constant": {"mean": 15.006, "standard_error": 0.354, "cells": 4}, "mean_coordination": {"mean": 4.589, "standard_error": 0.037, "cells": 6}, "mean_bond_length_angstrom": {"mean": 2.018, "standard_error": 0.004, "cells": 6}, "formation_energy_ev_per_atom": {"mean": -2.14, "standard_error": 0.011, "cells": 6}, "reuss_lower_bound_on_youngs_modulus_gpa": 90.919, "neighbours": {"Hf": {"O": {"number": 6.035, "median_distance_angstrom": 2.094}}, "O": {"Hf": {"number": 1.052, "median_distance_angstrom": 2.094}, "Zn": {"number": 2.737, "median_distance_angstrom": 1.989}}, "Zn": {"O": {"number": 4.202, "median_distance_angstrom": 1.989}}}, "notes_on_the_results": {"remarks": ["HSE06's highest filled and lowest empty levels at Γ, which may be a defect's, lie 3.12, 3.25, 3.21, 3.04 eV apart in the cells. It puts the six levels on each side of the gap 1.26 eV further apart, on average, than r²SCAN does.", "No Tauc gap is given, since the fitted line ends below the cells' lowest transitions.", "The cells' own indices are 2.070, 2.057, 2.076, 2.099, and those cells' mean density is 6.669 g/cm³."]}, "run_times": ["r²SCAN response to a field in our DFT code, 4 runs (97 to 102 atoms): 29 to 34 s each on one H100."]}